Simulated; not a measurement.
{"formula": "Ni2P", "space_group": "Pnma", "property": "orbital make-up of the electronic states", "method": {"name": "r²SCAN, with Löwdin's projections of the states", "program": "our DFT code", "known_error": "In our tests on 61 crystals, our DFT code and VASP agreed within 0.05 eV on a centre and 1 point on a share nine times in ten, but another choice of orbitals often changes a share by 10 to 60% of itself, and typically moves a centre by 0.1 eV, or by 0.3 for an early metal's d and 0.7 for a metal's p."}, "notes": ["Our DFT code projects the states on free atoms' orbitals, made orthogonal by Löwdin's method, and our own script averages over energy, so counts and shares are approximate.", "A shell's centre is the mean energy of the middle 80% of its filled states, over all its element's atoms, and its marks are the means around their 10% and 90% points. Its count includes its share of the bonds, so a formally empty shell has one too.", "Energies are from the Fermi level, and states are counted down to −12 eV, or −17 for P 3p. A shell may have gaps between its marks, so its centre is a mean and needn't be a level. Weight in a distant band can pull a mark far out, and the centre too.", "Densities of states are of both spins, and are converged to about 5%, except beside narrow peaks and in dips. Those at the Fermi level are averaged over about 0.1 eV, so beside a steep edge they take in its tail.", "The rest of the states lies in shells that aren't named, such as most elements' outer s, or in no orbital, as between the atoms. Most metals' empty p shells aren't projected on, so their neighbours' counts and shares take in part of that weight."], "caution": "The crystal's structure or ground state is in some doubt; see the notes after the results.", "values": {"filled_shells": {"Ni 3d": {"electrons_per_atom": 8.8, "centre_eV": -2.73, "lower_mark_eV": -5.0, "upper_mark_eV": -1.2}, "P 3p": {"electrons_per_atom": 3.9, "centre_eV": -6.03, "lower_mark_eV": -8.1, "upper_mark_eV": -2.4}}, "states_at_the_fermi_level_per_eV_per_atom": 0.66, "mean_states_per_eV_per_atom_in_ranges_from_the_fermi_level": {"−1.5 to 0 eV": 0.68, "−0.3 to 0 eV": 0.65, "0 to 0.3 eV": 0.65, "0 to 1.5 eV": 0.52}, "shares_at_the_fermi_level_percent": {"Ni 3d": 69, "P 3p": 19, "the rest": 12}, "states_at_the_fermi_level_per_eV_per_atom_of_its_element": {"Ni 3d": 0.69, "P 3p": 0.39}}, "structure": {"cell": {"a": 5.714, "b": 3.485, "c": 6.616}, "sites": [["Ni", "4c", 0.0278, 0.25, 0.1613], ["Ni", "4c", 0.1402, 0.25, 0.5636], ["P", "4c", 0.2509, 0.25, 0.8761]], "relaxed_in": "r²SCAN", "starting_structure": "a calculated one from the Open Quantum Materials Database"}, "ground_state": {"method": "r²SCAN", "program": "our DFT code", "energy_above_hull_meV_per_atom": 55, "magnetic_order": "none"}, "notes_on_the_results": {"notes": ["Within 1.5 eV of the Fermi level the density of states, per eV and atom and averaged over about 0.1 eV, is highest (2.60) at the lower end of that range. Within 1.5 eV of the Fermi level it is lowest (0.23) at −0.55 eV.", "The remaining notes are on the crystal's structure and ground state.", "The crystal lies 55 meV per atom above another structure of this formula, one from Alexandria in space group Fm-3m.", "Another structure of this formula, a measured one (COD 1537576) in space group P-62m, lies 22 meV per atom below the crystal."]}, "run_times": {"this_property": ["Our DFT code, r²SCAN single point with density of states (12 atoms, 360 k-points, 2,280-point k-mesh for the density of states): 22 s on 16 vCPUs (AMD EPYC)."]}}